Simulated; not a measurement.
{"formula": "La8RuPd2", "space_group": "C2/m", "property": "relaxed structure and formation energy", "method": {"name": "r²SCAN", "program": "dft", "known_error": "On alloys and other crystals with few anions or none in our tests, it missed measured formation enthalpies by 0.05 eV per atom and volumes by 1.5% on average. Its competing phases and elements may have used any of our builds. Put on one zero, their energies agreed within 0.13 meV per atom in nine of ten, but about one magnetic run in fifty ended in another state."}, "notes": ["The hull is built from a list of measured and predicted phases of these elements, in the same method. Most of those were relaxed by a learned potential and then loosely by DFT, which in a few left the potential's cell as it was.", "In our tests the cohesive energies of 22 transition metals missed by 0.4 eV per atom on average, and a compound carries its elements' errors in proportion.", "The states at the Fermi level are averaged over about 0.1 eV.", "A label such as La1 counts that element's sites, in the structure's order.", "The formation energy is relative to double hcp La, hcp Ru and fcc Pd (ferromagnetic in r²SCAN, unlike the real metal; the moments lower that metal by about 10 meV per Pd atom).", "Our list of phases has no other structure of this formula, so none was compared."], "caution": "Some of these results are doubtful; see the notes after them.", "values": {"formation_energy_eV_per_atom": -0.379, "energy_above_hull_meV_per_atom": 51, "cohesive_energy_eV_per_atom": 4.56, "band_gap_eV": 0.0, "states_at_fermi_level_per_eV_per_atom": 0.96, "unenhanced_sommerfeld_coefficient_mJ_per_K2_per_mol_of_atoms": 2.26, "density_g_per_cm3": 6.6, "volume_Å3_per_atom": 32.59, "magnetic_order": "ferromagnetic", "kind_of_order_is_decided_in_this_method": false, "net_moment_μB_per_formula_unit": 1.09, "dimensions_of_bonding": 3, "is_polar": false, "nearest_neighbours_Å": {"La–Ru": 2.78, "La–Pd": 3.02}, "neighbours": {"La1": "2 Pd at 3.03 Å (84° apart) and 8 La at 3.62 to 3.89 Å", "La2": "1 Ru at 2.89 Å, 2 Pd at 3.05 Å and 10 La at 3.90 to 4.17 Å", "La3": "2 Pd at 3.02 Å (84° apart) and 6 La at 3.62 to 3.90 Å", "La4": "2 Ru at 2.78 Å (93° apart), 1 Pd at 3.50 Å and 11 La at 3.82 to 4.05 Å", "Ru": "6 La (4 at 2.78 and 2 at 2.89 Å) [octahedron, angles 87 to 93°]", "Pd": "7 La (6 at 3.02 to 3.05 and 1 at 3.50 Å)"}, "lowest_mixture_of_other_formulas": [{"formula": "La7Pd3", "space_group": "P6_3mc", "share_of_atoms": 0.455, "formation_energy_eV_per_atom": -0.534, "structure_is_from": "the Materials Project"}, {"formula": "La4Ru", "space_group": "I4_1/amd", "share_of_atoms": 0.455, "formation_energy_eV_per_atom": -0.244, "structure_is_from": "Alexandria"}, {"formula": "LaPd", "space_group": "Cmcm", "share_of_atoms": 0.091, "formation_energy_eV_per_atom": -0.844, "structure_is_from": "the Materials Project"}], "energy_above_that_mixture_meV_per_atom": 51}, "structure": {"cell": {"a": 19.207, "b": 4.041, "c": 9.255, "beta": 93.67}, "sites": [["La", "4i", 0.0946, 0, 0.5334], ["La", "4i", 0.1493, 0, 0.9767], ["La", "4i", 0.2765, 0, 0.6648], ["La", "4i", 0.4888, 0, 0.793], ["Ru", "2a", 0, 0, 0], ["Pd", "4i", 0.333, 0, 0.2649]], "relaxed_in": "r²SCAN", "before_relaxation": {"source": "a calculated one from the Alexandria database", "space_group": "C2/m", "cell": {"a": 19.167, "b": 4.076, "c": 9.069, "beta": 93.78}, "sites": [["La", "4i", 0.0962, 0, 0.5312], ["La", "4i", 0.1502, 0, 0.9808], ["La", "4i", 0.2774, 0, 0.6631], ["La", "4i", 0.4911, 0, 0.79], ["Ru", "2a", 0, 0, 0], ["Pd", "4i", 0.332, 0, 0.2636]]}}, "notes_on_the_results": {"notes": ["DFT reaches this structure both by itself and after a learned potential has taken the relaxation's first steps. No distortion of lower symmetry was looked for, except any that an order of spins or orbitals brings, so the crystal may be unstable against one.", "The magnetic order is undecided, since a rougher run with opposed spins, which are slight within the atomic spheres, ended near or below parallel spins and wasn't followed up. DFT often gives a metal weak moments that the real one lacks, so this one's may not be real."]}, "run_times": {"relaxation_and_ground_state": ["The learned potential PET-MAD, first guess at the structure, which DFT may not use (11 atoms): 15 s on 4 vCPUs (AMD EPYC).", "r²SCAN single point, 4 runs (11 atoms): from 15 s (108 k-points, light settings) to 70 s (36 k-points, spin-polarised) on 4 vCPUs (AMD EPYC), summing to 2.8 min.", "r²SCAN single point, 25 runs (11 atoms): from 16 s (240 k-points) to 2.4 min (240 k-points, spin-polarised) on 16 vCPUs (AMD EPYC), summing to 17 min.", "r²SCAN relaxation, 7 runs (11 atoms): from 19 s (120 k-points, 4 steps) to 4.0 min (240 k-points, spin-polarised, 5 steps) on 16 vCPUs (AMD EPYC), summing to 11 min.", "r²SCAN single point with band energies (11 atoms, 240 k-points, bands at 204 k-points, spin-polarised): 1.7 min on 16 vCPUs (AMD EPYC).", "Together these used 8.2 vCPU-hours."]}}